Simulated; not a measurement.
{"formula": "Rb2LiBiCl6", "space_group": "Fm-3m", "property": "refractive index and optical absorption", "method": {"name": "r²SCAN with spin–orbit coupling, by independent particles, with the shift that would give HSE06's gap without the coupling, and without excitons, local fields or phonons", "program": "dft", "known_error": "In our tests it missed 15 measured gaps of compounds of Tl, Pb or Bi by 0.4 eV on average, mostly too low, and eight refractive indices were 4% too high."}, "notes": ["Each transition is smeared by 0.1 eV, which limits how well an onset is placed.", "The remaining notes are on the crystal's structure and ground state.", "Without spin–orbit coupling, the gap in r²SCAN+rVV10 of a compound of Pb, Bi or Po can be far wider than the real one, as it is in PbTe and Bi₂Te₃.", "With spin–orbit coupling a gap in r²SCAN+rVV10 is usually too narrow, so it needn't be nearer the real one than the gap without."], "values": {"refractive_index_at_long_wavelengths": 1.86, "electronic_permittivity": 3.46, "refractive_index_at_589_nm": 1.93, "abbe_number": 17, "onset_of_direct_absorption_at_1_per_μm_eV": 3.89, "onset_above_band_gap_eV": 0.53, "onset_of_direct_absorption_at_10_per_μm_eV": 3.89, "direct_absorption_at_589_nm_per_μm": 0, "efficiency_of_an_ideal_solar_cell_0.5_μm_thick_by_direct_absorption_percent": 0.1}, "structure": {"cell": {"a": 10.384}, "sites": [["Rb", "8c", 0.25, 0.25, 0.25], ["Li", "4a", 0, 0, 0], ["Bi", "4b", 0.5, 0.5, 0.5], ["Cl", "24e", 0.2418, 0, 0]], "relaxed_in": "r²SCAN+rVV10", "starting_structure": "a calculated one from the Materials Project"}, "ground_state": {"method": "r²SCAN+rVV10", "program": "dft", "energy_above_hull_meV_per_atom": 23, "magnetic_order": "none"}, "notes_on_the_results": {"notes": ["Every transition is moved up by 0.50 eV, which without the coupling would make the least direct gap 4.97 eV, as in HSE06. The coupling narrows r²SCAN's least direct gap by 1.07 eV, to 3.39 eV, which the shift makes 3.89 eV. It narrows r²SCAN's band gap by 1.17 eV, and the same change turns the 4.53 eV in HSE06 into 3.37 eV.", "Up to 11 eV, the mean ε₂, smoothed by 0.1 eV, has 5 peaks, of which the lowest in energy and the most prominent are 3.7 at 4.1 eV, 2.2 at 5.2 eV, 4.1 at 6.0 eV and 4.6 at 9.8 eV.", "Without the coupling, by the same functional and shift, absorption would reach 1 per μm at 4.97 eV, which is 0.44 eV above its band gap of 4.53 eV; the index at 589 nm would be 1.88; the Abbe number would be 24.2; a film's efficiency would be 0.0%."]}, "run_times": {"this_property": ["r²SCAN single point, 2 runs (10 atoms): 6 s (3×3×3 k-mesh) and 8 s (5×5×5 k-mesh) on 4 vCPUs (Intel Xeon).", "r²SCAN single point with band energies, 2 runs (10 atoms, 3×3×3 k-mesh): 6 s (bands at 22 k-points) and 6 s (bands at 6 k-points) on 4 vCPUs (AMD EPYC).", "HSE06 single point with band energies, 2 runs (10 atoms, 3×3×3 k-mesh): 8 s (bands at 1 k-point) and 10 s (bands at 3 k-points) on 16 vCPUs (AMD EPYC).", "r²SCAN+SOC single point with band energies (10 atoms, 3×3×3 k-mesh, with a search for the band edges over many further k-points): 7 s on 16 vCPUs (AMD EPYC).", "r²SCAN+SOC single point with independent-particle optics (10 atoms, 4×4×4 k-mesh, 24×24×24 k-mesh for the optics, 180 bands): 4.7 min on 16 vCPUs (AMD EPYC).", "r²SCAN single point with independent-particle optics (10 atoms, 4×4×4 k-mesh, 24×24×24 k-mesh for the optics, 90 bands): 42 s on 16 vCPUs (AMD EPYC).", "r²SCAN single point with independent-particle optics (10 atoms, 4×4×4 k-mesh, 90 bands, k·p interpolation between the k-points): 24 s on 4 vCPUs (AMD EPYC).", "Together these used 96 vCPU-minutes."]}}